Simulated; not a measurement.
{"formula": "RbCe(SO4)2·H2O", "space_group": "P2_1/c", "property": "relaxed structure and formation energy", "method": {"name": "r²SCAN+U (U = 1 eV on Ce)", "program": "dft", "known_error": "On oxides and halides of Ce and uranium in our tests, it missed measured formation enthalpies by 0.04 eV per atom on average."}, "notes": ["The hull is built from a list of measured and predicted phases of these elements, in the same method. Most of those were relaxed by a learned potential and then loosely by DFT, which in a few left the potential's cell as it was.", "The energies of the metals with a U, and of O₂, F₂ and Cl₂, each have a shift that is fitted to measured formation enthalpies.", "A label such as H1 counts that element's sites, in the structure's order.", "The formation energy is relative to bcc Rb, Ce's fitted energy, H₂ molecules, orthorhombic S₈ and O₂'s fitted energy.", "Our list of phases has no other structure of this formula, so none was compared.", "The electrons with a U may settle in several states, and this is the lowest that a search found in this cell. The moment on Ce is the spin alone, without the orbital moment, which opposes the spin and is usually larger.", "In our tests on UO₂, CeO₂ and CeF₃, the gap in r²SCAN+U was about 1 to 3 eV too narrow (against the measured gaps in Chen and Kaltsoyannis, J. Phys. Chem. C 126, 11426, 2022; Lukens et al., Chemical Science, 2023; and Itoh et al., Journal of Luminescence, 2009).", "r²SCAN+U can choose the wrong magnetic order, or give one to a crystal that really has none."], "caution": "Some of these results are doubtful; see the notes after them.", "structure": {"cell": {"a": 10.279, "b": 8.631, "c": 10.451, "beta": 118.59}, "sites": [["Rb", "4e", 0.2154, 0.1853, 0.189], ["Ce", "4e", 0.2658, 0.6595, 0.0343], ["H", "4e", 0.2761, 0.5178, 0.4232], ["H", "4e", 0.4023, 0.4951, 0.5825], ["S", "4e", 0.0516, 0.6318, 0.1769], ["S", "4e", 0.4792, 0.6862, 0.8905], ["O", "4e", 0.0546, 0.7447, 0.0709], ["O", "4e", 0.0692, 0.7112, 0.3089], ["O", "4e", 0.0918, 0.0496, 0.3897], ["O", "4e", 0.1779, 0.5239, 0.2141], ["O", "4e", 0.3051, 0.5415, 0.5248], ["O", "4e", 0.3317, 0.6107, 0.8305], ["O", "4e", 0.4084, 0.0795, 0.6086], ["O", "4e", 0.4684, 0.68, 0.2963], ["O", "4e", 0.4807, 0.2389, 0.4609]], "relaxed_in": "r²SCAN+U (U = 1 eV on Ce)", "before_relaxation": {"source": "a measured one from the Crystallography Open Database", "space_group": "P2_1/c", "cell": {"a": 10.235, "b": 8.645, "c": 10.495, "beta": 118.59}, "sites": [["Rb", "4e", 0.2168, 0.1873, 0.1924], ["Ce", "4e", 0.2638, 0.6598, 0.031], ["H", "4e", 0.2688, 0.5165, 0.44], ["H", "4e", 0.4323, 0.5389, 0.5861], ["S", "4e", 0.0509, 0.6324, 0.1758], ["S", "4e", 0.4804, 0.6848, 0.8863], ["O", "4e", 0.0525, 0.7447, 0.0703], ["O", "4e", 0.0697, 0.7109, 0.3074], ["O", "4e", 0.0921, 0.0506, 0.388], ["O", "4e", 0.1764, 0.5255, 0.2108], ["O", "4e", 0.3065, 0.5423, 0.5291], ["O", "4e", 0.3344, 0.6079, 0.833], ["O", "4e", 0.4076, 0.0771, 0.6101], ["O", "4e", 0.4668, 0.6883, 0.2862], ["O", "4e", 0.4794, 0.2441, 0.4696]]}}, "values": {"formation_energy_eV_per_atom": -2.116, "energy_above_hull_meV_per_atom": 0, "band_gap_eV": 2.02, "gap_is_direct": true, "least_direct_gap_eV": 2.02, "density_g_per_cm3": 3.55, "volume_Å3_per_atom": 13.57, "magnetic_order": "ferromagnetic", "kind_of_order_is_decided_in_this_method": false, "net_moment_μB_per_formula_unit": 1.0, "dimensions_of_bonding": 3, "is_polar": false, "nearest_neighbours_Å": {"H–O": 0.97, "S–O": 1.47, "Ce–O": 2.43, "Rb–O": 2.87}, "neighbours": {"Rb": "9 O at 2.87 to 3.22 Å [1 more O at 3.58 Å]", "Ce": "9 O at 2.43 to 2.71 Å [1 more O at 3.46 Å]", "H1": "1 O at 0.98 Å, facing 1 O at 1.92 Å (O–H···O 162°)", "H2": "1 O at 0.97 Å, facing 1 O at 2.01 Å (O–H···O 151°)", "S1 and S2": "4 O at 1.47 to 1.49 Å", "O1, O2, O3, O4, O6, O8 and O9": "1 S at 1.47 to 1.49 Å, 1 Ce at 2.48 to 2.71 Å and 1 Rb at 2.87 to 3.18 Å", "O5": "2 H at 0.97 and 0.98 Å (106° apart), 1 Ce at 2.62 Å and 1 Rb at 3.02 Å", "O7": "1 S at 1.47 Å, 1 Ce at 2.43 Å and 1 Rb at 3.22 Å"}, "lowest_mixture_of_other_formulas": [{"formula": "RbCe(SO4)2", "space_group": "P2/c", "share_of_atoms": 0.8, "formation_energy_eV_per_atom": -2.359, "structure_is_by_analogy": true}, {"formula": "H2O", "space_group": "Cmc2_1", "share_of_atoms": 0.2, "formation_energy_eV_per_atom": -1.094, "structure_is_from": "the Materials Project"}], "energy_above_that_mixture_meV_per_atom": -10}, "measured": ["Measured at 296 K: a = 10.235 Å, b = 8.645 Å, c = 10.495 Å and β = 118.59° (Robinson and Jasty, Acta Crystallographica C, 1998; COD 2007374). The relaxed volume is 0.1% smaller. In the measured cell, the relaxed fractional coordinates put every atom but H within 0.13 Å of its measured place, and every H within 0.48 Å. A measured place of H is often rough, above all where it was found with X-rays, which hardly see H and put it too near the atom that it is bonded to.", "Measured: volume 13.59 Å³/atom (296 K, diffraction)."], "notes_on_the_results": {"notes": ["DFT reaches this structure both by itself and after a learned potential has taken the relaxation's first steps. No distortion of lower symmetry was looked for, except any that an order of spins or orbitals brings, so the crystal may be unstable against one.", "The lowest orders that were compared lie within 1 meV per magnetic atom of each other, so in this method the crystal would order only below about 10 K, if at all, unless other pairs of spins couple more strongly.", "Through its 9 O, Ce shares edges with 2 S, and corners with 4 S. Through its 4 O, each S shares an edge with 1 Ce, and corners with 2 Ce. That count leaves out Rb.", "The relaxed crystal is itself among the listed phases, one from the Materials Project, and the Materials Project or the COD lists a sample in its space group.", "The magnetic order is undecided, since the lowest states are too close to rank with confidence.", "Occupations of the f shells' natural orbitals, out of 1 for each spin, with U = 1 eV on Ce: Ce, majority 1.00, 0.02 × 3, 0.01 × 3 and minority 0.02 × 2, 0.01 × 5.", "The band gap is direct, at the zone-boundary point k = (0.5, 0, 0). Both edges of the gap belong to the majority spin. The valence bands are as high at Γ, to within 0.01 eV. Here k is in the reciprocal axes of the conventional cell."]}, "run_times": {"relaxation_and_ground_state": ["The learned potential PET-MAD, first guess at the structure, which DFT may not use (60 atoms): 41 s on 4 vCPUs (AMD EPYC).", "r²SCAN+U single point, 26 runs: from 34 s (60 atoms, 8 k-points, spin-polarised, light settings) to 14 min (60 atoms, 60 k-points, spin-polarised) on 16 vCPUs, summing to 72 min.", "r²SCAN+U search for the lowest filling of the orbitals, 3 runs (60 atoms, 6 k-points, spin-polarised, light settings): 66 s to 4.3 min each on 16 vCPUs (AMD EPYC), summing to 7.9 min.", "r²SCAN+U relaxation, 2 runs (60 atoms, spin-polarised): 7.6 min (8 k-points, 10 steps) and 11 min (16 k-points, 11 steps) on 16 vCPUs (AMD EPYC).", "r²SCAN+U single point with band energies, 2 runs (60 atoms, 60 k-points, spin-polarised): 4.4 min (bands at 10 k-points) and 6.0 min (bands at 28 k-points) on 16 vCPUs (AMD EPYC).", "Together these used 29 vCPU-hours."]}}